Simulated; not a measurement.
{"formula": "Ti3Zn2Ga2", "space_group": "Cmmm", "property": "a calculation that gave no result", "of": {"calculation": "magnetocrystalline anisotropy", "settings": {"functional": "r2SCAN", "self-consistent": false}}, "method": {"name": "magnetocrystalline anisotropy, for the crystal as relaxed in r²SCAN", "program": "dft"}, "notes": ["The remaining notes are on the crystal's structure and ground state.", "r²SCAN can give a metal moments that are too large, or that the real one lacks, and can choose the wrong order."], "structure": {"cell": {"a": 4.093, "b": 18.339, "c": 2.839}, "sites": [["Ti", "2a", 0, 0, 0], ["Ti", "4i", 0, 0.1505, 0], ["Zn", "4j", 0, 0.2844, 0.5], ["Ga", "4j", 0, 0.4241, 0.5]], "relaxed_in": "r²SCAN", "starting_structure": "a calculated one from the Alexandria database"}, "ground_state": {"method": "r²SCAN", "program": "dft", "energy_above_hull_meV_per_atom": 35, "magnetic_order": "antiferromagnetic"}, "notes_on_the_results": {"notes": ["The anisotropy is not settled, since the spins' response to spin–orbit coupling could not be solved."]}, "run_times": {"this_calculation": ["r²SCAN single point with force-theorem magnetic anisotropy, stopped by an error (14 atoms, 200 k-points, spin-polarised): 76 s on 16 vCPUs (AMD EPYC)."]}}